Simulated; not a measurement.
{"formula": "Sr2PtAu3Ga4", "space_group": "P-4m2", "property": "Bader charges", "method": {"name": "r²SCAN, with Bader's analysis of the density", "program": "our DFT code", "known_error": "In our tests on over 100 crystals, our DFT code's and VASP's mean charges of an element differed by 0.01 e in the median, and by about 0.3 e at most, in perchlorates, where our DFT code's match a calculation with all the electrons."}, "notes": ["Sites are numbered by element in the order of the structure's list, and are given only where an element's atoms differ by 0.05 e or more.", "A Bader charge is not an oxidation state: in a salt it's usually smaller, and in an alloy it also counts how the atoms share the space.", "Our own script averages the atoms' charges, and gives any maximum of the density on a bond between two like atoms of a non-metal or metalloid to those atoms.", "Electrons between the atoms, as in an electride, count as an atom's unless the density has a maximum there.", "The values leave out spin–orbit coupling."], "values": {"mean_charges_e": {"Sr": 1.45, "Pt": -1.05, "Au": -1.12, "Ga": 0.38}, "charges_of_unlike_sites_e": {"Au1": -0.84, "Au2": -1.25, "Ga1": 0.32, "Ga2": 0.32, "Ga3": 0.43}, "mean_basin_volumes_Å3": {"Sr": 18.6, "Pt": 25.3, "Au": 27.1, "Ga": 16.5}}, "structure": {"cell": {"a": 4.464, "c": 10.521}, "sites": [["Sr", "2g", 0, 0.5, 0.2476], ["Pt", "1a", 0, 0, 0], ["Au", "1b", 0.5, 0.5, 0], ["Au", "2g", 0, 0.5, 0.6333], ["Ga", "1c", 0.5, 0.5, 0.5], ["Ga", "1d", 0, 0, 0.5], ["Ga", "2g", 0, 0.5, 0.8799]], "relaxed_in": "r²SCAN", "starting_structure": "a calculated one from the Alexandria database"}, "ground_state": {"method": "r²SCAN", "program": "our DFT code", "energy_above_hull_meV_per_atom": 21, "magnetic_order": "none"}, "run_times": {"this_property": ["Our DFT code, r²SCAN single point with Bader charges (10 atoms, 432 k-points): 40 s on 4 vCPUs (AMD EPYC)."]}}